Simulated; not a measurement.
{"formula": "IrH7F12", "space_group": "C2/m", "property": "effective masses", "method": {"name": "r²SCAN+rVV10 without spin–orbit coupling or phonons, as the bare bands' conductivity masses, averaged over each edge's carriers at 300 K", "program": "The DFT code and BoltzTraP2 26.3.1"}, "notes": ["A carrier's mass is the harmonic mean over directions.", "The distance to the next band is the least at one k-point, among the states within 0.1 eV of the edge.", "The masses are averaged over magnetic domains.", "Spin–orbit coupling on its heavy atoms can change the masses markedly.", "The moments are held in their order, which a real crystal may have lost at 300 K. Another order, even of nearly the same energy, can halve or double a heavy mass.", "Values are capped at 50 mₑ. A heavier mass is only rough, and the interpolation's noise can make it far too light.", "The remaining notes are on the crystal's structure and ground state.", "Without a U, the gap in r²SCAN+rVV10 of a compound with moments on an open d shell can be several times too narrow.", "The magnetic orders were compared without spin–orbit coupling, which is strong on Ir, and can change which is lowest.", "r²SCAN+rVV10 can choose the wrong magnetic order, or give one to a crystal that really has none."], "caution": "Some of these results are doubtful; see the notes after them.", "values": {"electron_mass_mₑ": "over 50", "electron_masses_by_direction_mₑ": {"along b": "over 50", "at 16° from c": "over 50", "at 16° from the normal to the bc plane": "over 50"}, "electron_density_of_states_mass_mₑ": 26, "effective_density_of_conduction_states_at_300_K_per_cm3": 3.3e+21, "distance_to_the_next_conduction_band_of_its_spin_eV": 0.24, "hole_mass_mₑ": "over 50", "hole_masses_by_direction_mₑ": {"along a": 44, "along b": "over 50", "normal to the ab plane": "over 50"}, "hole_density_of_states_mass_mₑ": 23, "effective_density_of_valence_states_at_300_K_per_cm3": 2.8e+21, "distance_to_the_next_valence_band_of_its_spin_eV": 0.52}, "structure": {"cell": {"a": 14.305, "b": 5.739, "c": 5.049, "beta": 109.19}, "sites": [["Ir", "2a", 0, 0, 0], ["H", "2d", 0, 0.5, 0.5], ["H", "4i", 0.186, 0, 0.8296], ["H", "4i", 0.273, 0, 0.5933], ["H", "4i", 0.3641, 0, 0.3719], ["F", "4i", 0.0801, 0, 0.7601], ["F", "4i", 0.2562, 0, 0.8498], ["F", "4i", 0.2769, 0, 0.4005], ["F", "4i", 0.4273, 0, 0.3166], ["F", "8j", 0.0796, 0.2343, 0.2202]], "relaxed_in": "r²SCAN+rVV10", "starting_structure": "a guess, made by putting other elements into another crystal's structure, and relaxing or resizing it with learned potentials"}, "ground_state": {"method": "r²SCAN+rVV10", "program": "dft", "energy_above_hull_meV_per_atom": 6, "magnetic_order": "antiferromagnetic"}, "notes_on_the_results": {"notes": ["Electrons: 280 mₑ along b, 340 at 16° from c and 840 at 16° from the normal to the bc plane, with a harmonic mean of 390. Their density-of-states mass, with all bands and valleys, is 25.8 mₑ. At the edge's own wavevector, the next band of its spin lies 0.26 eV higher. Among the states within 0.1 eV of the edge, that vertical distance falls to about 0.24 eV.", "Holes: 44.3 mₑ along a, 270 along b and 1500 normal to the ab plane, with a harmonic mean of 110. Their density-of-states mass, with all bands and valleys, is 23.3 mₑ. At the edge's own wavevector, the next band of its spin lies 0.53 eV lower. Among the states within 0.1 eV of the edge, that vertical distance falls to about 0.52 eV.", "The gap of these bands, 0.56 eV, is well under HSE06's, 2.04, so their edges may be other states than the real ones, or have other shapes.", "The magnetic cell is twice as large as the crystal's primitive cell. That folds the bands, so the next band can be the same one, brought from another wavevector.", "The remaining notes are on the crystal's structure and ground state.", "By the formula's charges, its Ir has four 5d electrons, and in an octahedron spin–orbit coupling usually leaves such an ion with no moment (J = 0). So the real crystal may well have no moments on Ir, and no order of them. In our tests K₂OsBr₆ and Ba₂YIrO₆ kept their moments even with the coupling, though both are really non-magnetic (Warzanowski et al., doi:10.1103/PhysRevB.108.125120, 2023; and Hammerath et al., arXiv:1707.06027, 2017)."], "on_the_method": {"known_error": "We have no test on magnets or on crystals of molecules or on bands as narrow as its electrons' and holes', whose masses depend strongly on the functional, and whose real carriers often hop as small polarons."}}, "run_times": {"this_property": ["r²SCAN+rVV10 single point with band energies, 4 runs (40 atoms, 150 k-points, spin-polarised): from 43 s (bands at 40 k-points) to 99 s (bands at 320 k-points) on 16 vCPUs, summing to 4.0 min.", "BoltzTraP2, band interpolation and Boltzmann transport (40 atoms, 6 bands, 86 irreducible k-points): 4 s on 4 vCPUs (Intel Xeon).", "Together these used 65 vCPU-minutes."]}}